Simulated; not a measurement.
{"title": "Electromigration: the electrons' wind on Mo as it jumps into a vacancy of MoSi2", "method": "Plane-wave PAW DFT, at 570 eV with a Fermi–Dirac smearing of 0.1 eV and no spin–orbit coupling, in a cell of 108 sites at the cold lattice. r²SCAN relaxed this named jump's ends, from shaken starts, and its path, by a nudged elastic band of five images that also tried three routes to the side, and searched its start and top for lower electronic states. Other routes through the crystal weren't searched here. On a spline through that band, and with no further relaxation, 15 images gave self-consistent Hamiltonians on 4×4×4 k-points, which the program projected on s, p and d orbitals on 2×2×2. The highest energy is that of a parabola through the top three. The wind is from our own script, and not from that program. It sets each Hamiltonian into the infinite crystal, solves for the scattered waves at the Fermi level (broadened by 0.06 eV) to all orders, fills them as a current would with one relaxation time for all, and sums their work on the atom and its yielding neighbours. Between images it interpolates the Hamiltonians by a cubic, and takes more points of that wherever the force peaks. PBEsol, RPBE and LAK take the same path, scaled to each one's own volume of the crystal, and start from the same spin state. This is a jump in the bulk, whereas atoms in a thin line mostly move along its boundaries and faces. LAK's energies aren't given.", "our tests": "From cells of 64 sites to ones of 108 or 125, r²SCAN's K changed by 1 to 11% for the own atoms of Al, Cu and Mo, by 9 µΩ·cm (over half of a value near zero) for Rh's, and by 40% for Ni in NiAl. From about 100 sites to twice as many, it changed by 7% for that jump and by 4% for one of Al in CuAl2. Twice as many images changed it by 2% or less for Mn in Cu and Nb in Al3Nb, by 3 and 12 µΩ·cm (17% and nearly all, of values near zero) for Ir in IrAl and Rh in RhSi, and by 6 to 48% for Co in Cu, Rh, Ir, W and Co2Si, whose electronic state seems to switch on the way. A band of 11 images changed it by at most 5% in five crooked jumps, and twice the broadening raised Mo's by 11%. On unrelaxed jumps in PBEsol, a rough second route through the program's own linear response gave the force at the top within about 15% in Cu and Al and 35% in Mo. The single relaxation time is untested, and matters most where electrons and holes nearly cancel.", "lab check": "This method missed its lab check. Against 14 firmly measured effective charges times resistivities, nearly all in noble or simple metals, the main method had the wrong sign in 1 (sodium, whose cold cell distorted), and erred by a factor of 1.7 on average, with a wrong sign counted as tenfold. Against 14 less certain ones it had the wrong sign in 4, and the factor was 3.3. In transition metals its sign was wrong in 3 of 4. Most measurements include the direct force, and laboratories differ severalfold. We found none for Ru, Mo, Rh, Ir, W or a compound.", "host": {"formula": "MoSi2", "structure": "C11b", "space group": "I4/mmm (139)", "a, b and c in r²SCAN, Å": [3.202, 3.202, 7.819]}, "jump": {"sites": "from the Mo site to another", "length, Å": 3.2, "in units of a, b and c": [0.0, -1.0, 0.0], "its path, in r²SCAN": "With its copies this jump leads only within layers. The path bends 0.8 Å off the straight line."}, "result": {"about": "K is the current's work over the whole jump, divided by the jump's length, the charge e and the current density. It's negative where the atom is pushed along the electrons' flow, towards the anode, and K over the metal's resistivity is the wind's part of this jump's effective charge Z*. The field's direct force isn't in it. An element's measured Z* combines all the jumps that carry it through the crystal, and a solute's also has the flow of vacancies around it.", "the wind's coefficient K, in µΩ·cm, for a current along the jump": {"r²SCAN": -2575, "PBEsol": -2187, "RPBE": -2404, "LAK": -3029}, "K with the Fermi level 0.05 eV lower and higher, in r²SCAN": [-3511, -1827], "direction": "As calculated, with the current along the jump, the wind pushes it along the electrons' flow in each method, and their range is 33% of their mean. K's real sign may be the opposite, since this method often had the wrong sign against the few, uncertain measurements in transition metals. This record's doubts may reach the sign too.", "the size of its mean force at 10 MA/cm², in r²SCAN, eV/µm": 2.6, "the highest energy over the start, with no current, eV": {"r²SCAN": 6.59, "PBEsol": 6.33, "RPBE": 5.93}, "rates": {"about": "The common logarithm of (kT/h) exp(−E/kT), per second, for this jump once the vacancy is there, with the highest energy as E. The prefactor is assumed, so it may be a power of ten or two off. In our tests, larger cells changed such barriers by up to 7%, or by up to about 2.5 powers of ten at 105 °C.", "105 °C": {"r²SCAN": -74.9, "PBEsol": -71.5, "RPBE": -66.1}, "400 °C": {"r²SCAN": -36.2, "PBEsol": -34.2, "RPBE": -31.3}}}, "along the path, in r²SCAN": {"the atom's progress along the jump at each image, Å": [0.01, 0.19, 0.38, 0.59, 0.83, 1.09, 1.36, 1.63, 1.89, 2.13, 2.37, 2.64, 2.89, 3.07, 3.2], "energy at each image, eV": [0.0, 0.44, 1.68, 3.54, 5.47, 6.47, 6.45, 6.43, 6.47, 6.33, 5.09, 3.22, 1.4, 0.34, 0.0], "K in each stretch between images, µΩ·cm": [-516, -500, -970, -4226, -1704, -4660, -4630, -5213, -3404, -1343, -3919, -831, -424, -409], "its nearest atoms in r²SCAN, Å": {"at the start": ["4 Si at 2.59", "4 Si at 2.61", "2 Si at 2.62"], "at the top": ["1 Si at 2.26", "1 Si at 2.36", "1 Si at 2.43", "1 Si at 2.50", "1 Si at 2.59", "1 Si at 2.69"]}, "the whole defect's resistivity, µΩ·cm per at.%": {"by our script, with Ziman's formula, along the jump": {"at the start": 230.0, "at the middle image": 322.0}, "at the start, as a mean over directions": {"by that formula": 165.0, "by the program's own solver, in r²SCAN": 86.4}}}, "doubts": ["Some of these results are doubtful; see the notes after them."], "series": ["The electrons' wind on the host atoms in conductors for wiring"], "structures, in r²SCAN": {"crystal": {"primitive vectors, Å": [[0.0, -3.2017, 0.0], [-3.2017, 0.0, 0.0], [1.6009, -1.6009, -3.9094]], "atoms, Å": ["Mo 0 0 0", "Si -1.6009 -1.6009 -1.288", "Si 0 -3.2017 -2.6215"], "supercell, in primitive vectors": [[2, 1, 2], [1, 2, -2], [-1, 4, 2]]}, "the jump's two sites, Å": [[0.0, 0.0, 0.0], [0.0, -3.2017, -0.0]], "the atom and its nearest at the start, from its first site": ["Mo 0 -0.006 0", "Si -1.559 -1.643 -1.255", "Si 1.56 -1.642 -1.255", "Si 1.559 -1.643 1.255", "Si -1.559 -1.643 1.255", "Si -1.61 1.595 1.29", "Si 1.61 1.595 1.29", "Si 1.61 1.596 -1.29", "Si -1.61 1.595 -1.29", "Si 0 0.001 2.617", "Si 0 0.001 -2.617", "Mo 0 3.186 0", "Mo -3.203 0.001 0", "Mo 3.203 0.001 0"], "the atom and its nearest at the top, from its first site": ["Mo -0.328 -1.933 -0.614", "Si -2.34 -1.524 -1.57", "Si 1.883 -1.578 -1.359", "Si -1.694 -1.604 1.374", "Si 0.026 -3.262 -2.697", "Si 1.513 -1.537 1.163", "Si -0.017 -0.084 -2.54", "Si -1.498 -4.683 -1.224", "Mo -3.229 -3.22 0.008", "Si 1.584 -4.769 -1.233", "Si 0.01 -3.208 2.611", "Mo -1.636 -1.626 -3.922", "Mo -3.238 0.038 0.03", "Si -1.538 -4.782 1.28", "Si 0.011 0.023 2.612", "Si -1.573 1.59 -1.236", "Mo 3.25 -3.22 0.005", "Si -3.26 -3.362 -2.684", "Si 1.545 -4.756 1.258", "Mo 1.653 -1.609 -3.949", "Si 1.609 1.594 -1.239"]}, "notes_on_the_results": {"doubts": ["Our script's resistivity of the defect at rest is 91% above that of the program's own solver, so its models or its single relaxation time may not suit this case.", "This crystal has few carriers, and our tests were in good metals, so K may be far off."]}, "run_times": ["r²SCAN relaxation of the perfect crystal (3 atoms): 12 s on 8 vCPUs (AMD EPYC).", "r²SCAN relaxations and nudged elastic band in the DFT code (107 atoms): 3,388 s on 16 vCPUs (AMD EPYC).", "r²SCAN single points along a jump, with their models in local orbitals, in the DFT code (107 atoms): 7,365 s on 32 vCPUs (Intel Xeon).", "PBEsol stresses of the perfect crystal, for its volume, in the DFT code (3 atoms): 15 s on 8 vCPUs (AMD EPYC).", "PBEsol single points along a jump, with their models in local orbitals, in the DFT code (107 atoms): 5,493 s on 32 vCPUs (Intel Xeon).", "RPBE stresses of the perfect crystal, for its volume, in the DFT code (3 atoms): 17 s on 8 vCPUs (AMD EPYC).", "RPBE single points along a jump, with their models in local orbitals, in the DFT code (107 atoms): 7,986 s on 32 vCPUs (Intel Xeon).", "LAK stresses of the perfect crystal, for its volume, in the DFT code (3 atoms): 19 s on 8 vCPUs (AMD EPYC).", "LAK single points along a jump, with their models in local orbitals, in the DFT code (107 atoms): 7,066 s on 32 vCPUs (Intel Xeon).", "r²SCAN residual resistivity in the DFT code (107 atoms): 115 s on 16 vCPUs (AMD EPYC)."]}